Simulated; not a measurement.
{"material": "Zr₃Ga₂ on CdSe(10-10)", "family": "metallic compounds on III–V and II–VI semiconductors", "design": {"semiconductor": "CdSe", "face": "(10-10)", "contact": "Zr3Ga2"}, "name": "Zr₃Ga₂ on CdSe(10-10)", "semiconductor": "CdSe", "semiconductor_face": "(10-10)", "contact": "Zr3Ga2", "contact_structure": "relaxed from COD 1522710", "contact_space_group": "P4/mbm", "spin": "none, so any magnetic order is left out", "terminating_element": null, "segregated_element": null, "method": "Periodic cells of alternating semiconductor and contact, each with two interfaces and its own orientation of the contact, which takes the strain. The learned potential PET-MAD chose each cell's endings and arrangement. Our DFT code then relaxed all but the semiconductor's middle in r²SCAN (PAW, 480 eV). A barrier joins r²SCAN's Fermi level to the bulk's HSE06 band edges through the electrostatic potential in that middle, with spin–orbit coupling in the valence edge. It and the interface energy are means of the cell's two interfaces. The interface energy is against the bulk semiconductor and the strained contact, whose strain energy is the learned potential's, at the chemical potentials given, and against the pure element for any added atoms. A relaxation has settled once its forces are under 0.12 eV/Å and the next step promises under 0.03 eV, or once they are under 0.35 eV/Å and two steps have gained under 0.03 eV.", "check_against_measurements": {"summary": "This method failed its comparison with measurements on such contacts. Against 47 published barriers of cleanly laid contacts on III–V crystals, nearly all pure metals and two on an antimony-covered face, it was 0.30 eV off (root mean square), and 0.19 eV too low on average. The difference between two contacts on one crystal was 0.22 eV off, which is worse than the 0.17 eV of predicting none, though the difference between two semiconductors under one metal did beat that. These compounds, the ordered alloys and interface energies are unchecked. So these values are this method's, and aren't known to be a real contact's.", "properties": {}}, "notes": ["a negative interface energy may mean that the two crystals gain by reacting, or may come from a free chemical potential's being put in the middle of its range. The barrier is that of the arrangements found, and another search could give a different one", "every interface is clean and at 0 K; the search lets the outer 3 to 4 Å of each crystal mix, which for a reactive metal can take up most or all of the contact, as that may be only 11 Å thick", "the search is short and can miss the lowest arrangement, and the barriers have no image lowering or band bending", "the k-mesh is shifted to leave out the zone's centre, so states at a band's very edge aren't sampled; a negative barrier means that the Fermi level lies in the band, and its size is rough", "VASP supplied the band edges' small steps from the k-mesh to the true extrema, and the spin–orbit shift", "the comparison with measurements above has no II–VI crystal; in a separate one, electron barriers on ZnS, ZnTe and CdTe were nearly 0.4 eV too low"], "caution": "Some of these results are doubtful; see the notes after them.", "electron_barrier_eV": -0.26, "hole_barrier_eV": 1.68, "hse06_band_gap_eV": 1.41, "interface_energy_J_per_m2": -0.5, "values_are": "means over the cells", "cells_without_a_result": 0, "barrier_standard_error_eV": 0.14, "barrier_standard_error_is": "from the difference between a cell's two interfaces", "chemical_potentials_against_the_elements_eV": {"Cd": -0.76, "Se": -0.76, "Zr": -0.52, "Ga": -0.78}, "cells": [{"contact_face": "(101)", "contact_strains_percent": [5.8, -3.3], "area_angstrom2": 61.6, "formula": "Cd22Ga13Se28Zr22", "electron_barrier_eV": -0.26, "hole_barrier_eV": 1.68, "interface_energy_J_per_m2": -0.5, "rough_electron_barriers_at_the_semiconductors_upper_and_lower_faces_from_the_field_in_its_middle_eV": [-0.41, -0.12], "depth_of_the_deepest_atom_whose_bonding_differs_from_the_bulks_angstrom": 4.1, "k_mesh": [4, 4, 1], "largest_force_eV_per_angstrom": 0.093, "relaxation_settled": true, "thickest_mixed_layer_angstrom": 1.0, "contact_atoms": 35, "contact_atoms_over_3.6_angstrom_from_the_semiconductors": 19, "structure_from_the_learned_potential": {"lattice_angstrom": [[0.0, 7.089, 0.0], [-8.692, 0.0, 0.0], [-3.644, 3.35, 35.497]], "species": ["Zr", "Ga", "Zr", "Ga", "Zr", "Zr", "Ga", "Ga", "Zr", "Zr", "Se", "Zr", "Se", "Se", "Cd", "Se", "Se", "Se", "Cd", "Cd", "Cd", "Se", "Cd", "Se", "Cd", "Se", "Cd", "Se", "Cd", "Se", "Cd", "Se", "Cd", "Se", "Cd", "Se", "Cd", "Se", "Cd", "Se", "Cd", "Se", "Cd", "Se", "Cd", "Se", "Cd", "Se", "Cd", "Se", "Cd", "Se", "Cd", "Cd", "Se", "Se", "Cd", "Se", "Se", "Se", "Zr", "Ga", "Zr", "Se", "Zr", "Zr", "Ga", "Zr", "Ga", "Zr", "Zr", "Ga", "Zr", "Ga", "Zr", "Zr", "Ga", "Zr", "Ga", "Zr", "Zr", "Ga", "Zr", "Ga", "Zr"], "cartesian_positions_angstrom": [[-3.762, 6.466, -14.973], [-7.787, 2.464, -14.951], [-6.83, 5.13, -14.657], [-6.081, 0.756, -14.037], [-1.291, 3.856, -13.836], [-0.301, 0.342, -13.492], [-4.387, 4.208, -13.148], [-2.616, 5.994, -12.567], [-3.557, 1.587, -12.481], [-6.963, 2.876, -12.309], [-8.109, 5.285, -12.13], [-5.659, 6.407, -11.783], [-0.963, 2.208, -11.684], [-3.27, 6.851, -10.443], [-4.226, 3.906, -10.29], [-6.05, 1.494, -10.29], [-6.451, 4.492, -8.356], [-2.243, 4.156, -8.3], [-6.462, 7.062, -7.934], [-2.2, 6.746, -7.876], [-8.633, 3.555, -6.955], [-8.728, 0.859, -6.947], [-4.398, 3.602, -6.851], [-4.292, 0.92, -6.834], [-4.346, 7.088, -4.391], [-4.346, 4.424, -4.391], [-8.692, 7.088, -4.391], [-8.692, 4.424, -4.391], [-6.519, 3.544, -3.136], [-6.519, 0.879, -3.136], [-2.173, 3.544, -3.136], [-2.173, 0.879, -3.136], [-2.173, 7.088, -0.627], [-2.173, 4.424, -0.627], [-6.519, 7.088, -0.627], [-6.519, 4.424, -0.627], [-4.346, 3.544, 0.627], [-4.346, 0.879, 0.627], [-8.692, 3.544, 0.627], [-8.692, 0.879, 0.627], [-8.692, 7.088, 3.136], [-8.692, 4.424, 3.136], [-4.346, 7.088, 3.136], [-4.346, 4.424, 3.136], [-2.173, 3.544, 4.391], [-2.173, 0.879, 4.391], [-6.519, 3.544, 4.391], [-6.519, 0.879, 4.391], [-6.326, 7.085, 6.9], [-6.51, 4.398, 6.915], [-2.312, 7.139, 6.886], [-2.218, 4.432, 6.91], [-4.353, 3.19, 7.762], [-0.039, 3.392, 7.965], [-8.672, 0.778, 8.039], [-4.323, 0.727, 8.439], [-0.862, 7.054, 10.323], [-8.614, 4.449, 10.429], [-4.159, 4.345, 11.526], [-5.871, 1.258, 12.112], [-6.767, 3.701, 12.199], [-2.503, 0.397, 12.324], [-1.63, 4.87, 12.523], [-0.849, 2.273, 13.235], [-4.838, 6.239, 13.381], [-3.783, 2.587, 13.706], [-7.802, 5.776, 13.942], [-7.05, 1.412, 14.526], [-6.042, 4.051, 14.842], [-1.445, 0.08, 14.988], [-0.398, 3.703, 15.492], [-4.379, 0.526, 15.674], [-3.502, 4.913, 16.051], [-2.658, 2.266, 16.416], [-6.649, 6.196, 16.627], [-5.593, 2.65, 17.18], [-0.902, 5.82, 17.334], [-0.075, 1.396, 17.74], [-7.896, 4.061, 18.121], [-3.231, 0.142, 18.242], [-2.172, 3.685, 18.773], [-6.185, 0.524, 19.028], [-5.307, 4.946, 19.341], [-4.448, 2.257, 19.741], [-8.426, 6.16, 19.996]]}, "structure_relaxed_in_r2scan": {"lattice_angstrom": [[0.0, 7.089, 0.0], [-8.692, 0.0, 0.0], [-3.684, 3.28, 35.503]], "species": ["Zr", "Ga", "Zr", "Ga", "Zr", "Zr", "Ga", "Ga", "Zr", "Zr", "Se", "Zr", "Se", "Se", "Cd", "Se", "Se", "Se", "Cd", "Cd", "Cd", "Se", "Cd", "Se", "Cd", "Se", "Cd", "Se", "Cd", "Se", "Cd", "Se", "Cd", "Se", "Cd", "Se", "Cd", "Se", "Cd", "Se", "Cd", "Se", "Cd", "Se", "Cd", "Se", "Cd", "Se", "Cd", "Se", "Cd", "Se", "Cd", "Cd", "Se", "Se", "Cd", "Se", "Se", "Se", "Zr", "Ga", "Zr", "Se", "Zr", "Zr", "Ga", "Zr", "Ga", "Zr", "Zr", "Ga", "Zr", "Ga", "Zr", "Zr", "Ga", "Zr", "Ga", "Zr", "Zr", "Ga", "Zr", "Ga", "Zr"], "cartesian_positions_angstrom": [[-3.717, 6.474, -15.028], [-7.692, 2.517, -14.939], [-6.783, 5.172, -14.63], [-5.986, 0.808, -14.039], [-1.218, 3.887, -13.852], [-0.198, 0.385, -13.499], [-4.271, 4.234, -13.217], [-2.538, 6.039, -12.611], [-3.346, 1.628, -12.737], [-6.811, 2.891, -12.21], [-8.02, 5.301, -12.099], [-5.568, 6.446, -11.826], [-0.865, 2.252, -11.705], [-3.262, 7.028, -10.505], [-4.036, 3.979, -10.426], [-6.354, 1.334, -10.219], [-6.535, 4.437, -8.337], [-2.297, 4.178, -8.275], [-6.554, 6.994, -7.89], [-2.264, 6.791, -7.945], [-8.664, 3.552, -6.982], [-8.812, 0.859, -6.909], [-4.484, 3.587, -6.882], [-4.36, 0.902, -6.832], [-4.346, 7.088, -4.391], [-4.346, 4.424, -4.391], [-8.692, 7.088, -4.391], [-8.692, 4.424, -4.391], [-6.519, 3.544, -3.136], [-6.519, 0.879, -3.136], [-2.173, 3.544, -3.136], [-2.173, 0.879, -3.136], [-2.173, 7.088, -0.627], [-2.173, 4.424, -0.627], [-6.519, 7.088, -0.627], [-6.519, 4.424, -0.627], [-4.346, 3.544, 0.627], [-4.346, 0.879, 0.627], [-8.692, 3.544, 0.627], [-8.692, 0.879, 0.627], [-8.692, 7.088, 3.136], [-8.692, 4.424, 3.136], [-4.346, 7.088, 3.136], [-4.346, 4.424, 3.136], [-2.173, 3.544, 4.391], [-2.173, 0.879, 4.391], [-6.519, 3.544, 4.391], [-6.519, 0.879, 4.391], [-6.37, 7.105, 6.935], [-6.516, 4.415, 6.903], [-2.321, 7.151, 6.895], [-2.232, 4.444, 6.9], [-4.364, 3.213, 7.79], [-0.048, 3.45, 8.011], [-8.707, 0.829, 8.044], [-4.336, 0.739, 8.43], [-1.013, 7.107, 10.32], [-8.583, 4.562, 10.426], [-4.197, 4.352, 11.527], [-5.813, 1.256, 12.116], [-6.852, 3.66, 12.227], [-2.528, 0.404, 12.406], [-1.639, 4.875, 12.524], [-0.718, 2.297, 13.184], [-4.882, 6.188, 13.398], [-3.774, 2.627, 13.729], [-7.788, 5.771, 13.954], [-7.001, 1.387, 14.554], [-6.038, 4.044, 14.861], [-1.388, 0.095, 14.964], [-0.352, 3.685, 15.457], [-4.336, 0.516, 15.658], [-3.476, 4.91, 16.047], [-2.634, 2.265, 16.412], [-6.634, 6.2, 16.622], [-5.6, 2.627, 17.177], [-0.887, 5.812, 17.305], [-0.037, 1.383, 17.722], [-7.881, 4.046, 18.101], [-3.183, 0.132, 18.268], [-2.125, 3.664, 18.775], [-6.14, 0.487, 19.022], [-5.297, 4.929, 19.377], [-4.419, 2.243, 19.748], [-8.417, 6.141, 19.963]]}}], "notes_on_the_results": {"notes": ["in cell 1 the two interfaces together are rich in the semiconductor's anions, as the search could choose among a face's endings and add atoms; a real contact with fewer to draw on could have another barrier", "the chemical potentials given are in the middle of the range that the two crystals allow; the search could add or remove atoms at those, as if from a reservoir, and the interface energy includes what that gained; had the two crystals been their only source, with pure elements left over, the same cells would give about 0.3 J/m², or less if those elements reacted in turn", "at electron barriers under 0.16 eV the Fermi level is inside r²SCAN's own conduction band, whose electrons may hold the barrier up", "the calculated gap is 0.2 to 0.4 eV narrower than the measured one"]}, "run_times": ["structure search with the learned potential PET-MAD (85 atoms): 536 s on 16 vCPUs (AMD EPYC).", "r²SCAN relaxation in our DFT code (85 atoms): 109 s on 16 vCPUs (AMD EPYC).", "r²SCAN single point in our DFT code (85 atoms): 507 s on 16 vCPUs (AMD EPYC)."]}